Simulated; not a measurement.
{"formula": "Sc4CSe3", "space_group": "I4/mmm", "property": "optical response and colour of a metal", "method": {"name": "r²SCAN", "program": "dft", "known_error": "In our tests on 21 metals, its reflectance near 633 nm missed the measured one by 4 percentage points in the median, but by 19 to 28 in copper, TiN and AuAl₂, and in an earlier test by 38 in VN."}, "notes": ["The spectrum is that of independent particles, without local fields or spin–orbit coupling. The free electrons' damping isn't calculated, but taken as 0.1 eV. The transitions between bands are smeared by 0.1 eV, and their lifetimes, which would smooth peaks and dips, are left out.", "A reflectance is a flat surface's at normal incidence, and the colour is that of its mirror reflection in daylight. They and ε are means over polarisations. The film is free-standing and has that mean ε, and the sunlight is AM1.5G. The sphere is far smaller than the wavelength, and a value for a range is a mean over photon energy.", "The lowest plasmon is taken as the first energy at which ε₁ rises through zero with an ε₂ under 2, or under 5 if that zero is sharp. The strongest peak of energy loss can lie far higher."], "caution": "The crystal's structure or ground state is in some doubt; see the notes after the results.", "values": {"unscreened_plasma_energy_of_free_electrons_eV": 3.8, "least_unscreened_plasma_energy_over_polarisations_eV": 2.75, "polarisation_of_plasmon_and_onset": "across c", "lowest_plasmon_eV": 1.5, "interband_onset_eV": null, "width_of_clear_window_above_plasmon_eV": 0.0, "reflectance_percent": {"450 nm": 29, "550 nm": 25, "633 nm": 22, "650 nm": 20}, "permittivity_at_633_nm": {"ε1": 6.1, "ε2": 3.3}, "interband_ε2": {"0.5 eV": 7.1, "0.75 eV": 9.1, "1 eV": 9.4, "1.25 eV": 3.4, "1.5 eV": 2.2, "2 eV": 3.6, "3 eV": 6.1, "5 eV": 9.0}, "colour_CIELAB": {"L*": 57, "a*": 0, "b*": -5, "C*": 5}, "sunlight_absorbed_by_an_opaque_piece_percent": 61, "daylight_through_a_10_nm_film_percent": 61, "width_of_hyperbolic_range_eV": 0.0, "absorption_of_a_small_sphere_in_water_um2_per_um3": {"400 to 700 nm": 10, "700 to 1350 nm": 18}, "mean_interband_ε2_from_800_to_2500_nm": 6.4}, "structure": {"cell": {"a": 5.283, "c": 10.77}, "sites": [["Sc", "4c", 0, 0.5, 0], ["Sc", "4e", 0, 0, 0.2028], ["C", "2a", 0, 0, 0], ["Se", "2b", 0, 0, 0.5], ["Se", "4d", 0, 0.5, 0.25]], "relaxed_in": "r²SCAN", "starting_structure": "a guess, made by putting other elements into a structure that a learned potential had relaxed, and scaling its cell"}, "ground_state": {"method": "r²SCAN", "program": "dft", "energy_above_hull_meV_per_atom": 113, "magnetic_order": "none"}, "notes_on_the_results": {"notes": ["The free electrons' plasma energy is 3.80 eV (4.2 across c and 2.7 along c). The plasmon is given for light polarised across c, where the crystal conducts best. With the transitions between bands, the lowest plasmon lies at 1.50 eV, where that polarisation's ε₁ rises through zero and ε₂, with the free electrons' part, is 2.0. With such a loss a zero counts only if its width is under a fifth of its energy, and this one's width is 0.26 eV, which depends on the assumed damping. By axis, the lowest plasmons are: 1.50 eV across c and none under 8 eV (a zero at 0.61 eV is too damped) along c.", "Up to 8 eV, the mean ε₂ of the transitions between bands has local peaks of 12 at 0.9 eV and 9.2 at 4.7 eV. For light polarised across c, the ε₂ of the transitions between bands is already over 1 at 0.3 eV, the lowest energy that is looked at, so no onset is given. It is over 1 at the plasmon, so no clear window, in which it would stay under 1, opens there.", "At 633 nm, depending on the polarisation, it reflects 23% across c and 19% along c, a contrast of 4 points.", "Between 0.5 and 5 eV, a small sphere of it in water absorbs with its most prominent peak at 1.32 eV, where its cross-section for each volume is 46 μm² per μm³ and ε is −3.3 + 2.5i for the polarisation that absorbs most. The sphere's plasmon needs ε₁ near −3.5 and a small ε₂.", "From 6.27 eV to 7.85 eV, ε₁ is negative for one polarisation and positive for another, and that is the widest of several such stretches. But to count as hyperbolic it has to be larger in size than ε₂ in both, and no such range is 0.05 eV wide. Within that stretch it comes nearest at 6.52 eV, where ε is 0.97 + 7.5i across c and −0.82 + 6.5i along c.", "The remaining notes are on the crystal's structure and ground state.", "Another structure of this formula, one from Alexandria in space group Cmmm, lies 94 meV per atom below the crystal."]}, "run_times": {"this_property": ["r²SCAN single point with independent-particle optics (8 atoms, 392 k-points, 196-point k-mesh for the optics, 116 bands, k·p interpolation between the k-points): 73 s on 4 vCPUs (AMD EPYC)."]}}